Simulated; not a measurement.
{"formula": "ZnGa2GeN4", "space_group": "I-42m", "property": "point defect", "of": {"defect": "C on N's site"}, "method": {"name": "HSE06 supercell at one k-point, with the atoms held where r²SCAN left them after a search in PBEsol, and corrected for its size", "program": "VASP 6.6.1, with our DFT code for the band gap and the permittivities, and pydefect 0.10.1 for the correction", "known_error": "Only two deep acceptors' levels were checked, which were 0.06 and 0.13 eV deeper than measured."}, "notes": ["Charges from +1 to −1 were calculated, in a supercell of 80 atoms whose images lie 10.0 Å apart. There, at one mean-value k-point, away from Γ, VASP relaxed nine defect structures with PBEsol, and then, with r²SCAN, the best at each charge that the defect held. A relaxation stops, often at its first step in the second functional, once it is predicted to gain under 4 meV more in the first or 8 meV in the second, and that gain is counted. One that runs out of steps may have up to 50 meV left. The size correction (after Kumagai and Oba) uses a static permittivity of 9.9 to 10.1 by axis.", "Only the nearest neighbours are listed, so longer bonds may be left out.", "The remaining notes are on the crystal's structure and ground state.", "The gap in r²SCAN is typically 20 to 30% too narrow, by our tests."], "caution": "Some of these results are doubtful; see the notes after them.", "structure": {"cell": {"a": 4.524, "c": 8.867}, "sites": [["Zn", "2a", 0, 0, 0], ["Ga", "4d", 0, 0.5, 0.25], ["Ge", "2b", 0, 0, 0.5], ["N", "8i", 0.234, 0.234, 0.3748]], "relaxed_in": "r²SCAN", "starting_structure": "a calculated one from the Alexandria database"}, "values": {"host_band_gap_eV": 2.99, "stable_charges": [0, -1], "transition_levels": [{"charges": "0/-1", "above_valence_band_eV": 1.22, "below_conduction_band_eV": 1.77}]}, "ground_state": {"method": "r²SCAN", "program": "our DFT code", "energy_above_hull_meV_per_atom": 6, "magnetic_order": "none"}, "notes_on_the_results": {"notes": ["VASP then ran HSE06 on four of the defect's structures and on the perfect cell, with the atoms held. Those are the states that were stable in r²SCAN or might become so, and the hybrid hasn't tested any other charge. The valence-band top is the perfect cell's highest level, moved by r²SCAN's step from its k-point to the true top, and the gap of 3.0 eV is HSE06's by our DFT code.", "As the Fermi level rises through the gap, the defect's charge goes from 0 to −1. (0/−1) lies 1.22 eV above the valence-band top and 1.77 eV below the conduction-band bottom. No positive state was found to be stable in the gap (though the crossing (+1/0) lies only 0.13 eV inside the valence band).", "Counting from the valence-band top, the study from r²SCAN's energies, in the same gap, has (+1/0) at 0.20 eV; (0/−1) at 1.34 eV.", "At a charge of −1, it has 1 Ge at 1.87 Å, 2 Ga at 1.93 Å and 1 Zn at 1.98 Å, where N had 1 Ge at 1.86 Å, 2 Ga at 1.95 Å and 1 Zn at 2.03 Å. At a charge of 0, with one unpaired electron and 46% of the atoms' spin on one C, it has 1 Ge at 1.91 Å, 2 Ga at 1.96 Å and 1 Zn at 2.11 Å, where N had 1 Ge at 1.86 Å, 2 Ga at 1.95 Å and 1 Zn at 2.03 Å.", "At a charge of +1, HSE06 leaves a force of 0.8 eV/Å, net of any in the perfect cell, on an atom of a localised state that misses being stable by 0.13 eV, so that state might gain up to some tenths of an eV by relaxing.", "HSE06 often makes so wide a gap too narrow, by a few tenths of an eV or, in the widest, by over 2 eV, so levels may lie further from one edge or both than is given, and one just inside the true gap may be missed."]}, "run_times": {"this_property": ["Our DFT code, r²SCAN single point (8 atoms, 5×5×5 k-mesh): 7 s on 4 vCPUs (AMD EPYC).", "Our DFT code, HSE06 single point (8 atoms, 5×5×5 k-mesh): 13 s on 16 vCPUs (AMD EPYC).", "Our DFT code, r²SCAN single point with band energies (8 atoms, 245 k-points, bands at 4 k-points): 8 s on 4 vCPUs (AMD EPYC).", "Our DFT code, r²SCAN DFPT Γ-point phonons, permittivity and Born charges with their ground state (8 atoms, 147 k-points, further k-points of its own for the field's response): 83 s on 4 vCPUs (Intel Xeon Platinum 8488C).", "pydefect, finite-size charge corrections, 17 runs: 2 to 4 s each on 4 vCPUs, summing to 46 s.", "Its runs, timed or not, include those on the perfect crystal, and the semilocal search for the defect's structures."]}}